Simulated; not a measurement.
{"formula": "Ag3HBr4", "space_group": "P2_1", "property": "spin–orbit splittings at the band edges", "method": {"name": "r²SCAN with spin–orbit coupling", "program": "dft", "known_error": "In our tests on 11 semiconductors with no atom heavier than tellurium, r²SCAN's split-off energies were typically 5% under the measured ones (in Carrier and Wei, arXiv:cond-mat/0403409), while its gaps are usually too narrow, and its spin splittings have had only one test against measurement (Sakano et al., arXiv:1205.3005)."}, "notes": ["The bands, and so the gap, were made self-consistent with spin–orbit coupling, with no atom moved.", "Coordinates of k are in the reciprocal axes of the conventional cell.", "The remaining notes are on the crystal's structure and ground state.", "r²SCAN+rVV10 puts Cu's and Ag's filled d levels too high, so such a compound's gap is typically 1 to 2 eV too narrow, and can close."], "caution": "The crystal's structure or ground state is in some doubt; see the notes after the results.", "structure": {"cell": {"a": 7.026, "b": 7.239, "c": 7.633, "beta": 93.42}, "sites": [["Ag", "2a", 0.1967, 0.0396, 0.4633], ["Ag", "2a", 0.2083, 0.5584, 0.446], ["Ag", "2a", 0.1604, 0.5, 1.0577], ["H", "2a", 0.4359, 0.259, 0.865], ["Br", "2a", 0.0639, 0.8161, 0.1882], ["Br", "2a", 0.0722, 0.7915, 0.6996], ["Br", "2a", 0.4382, 0.2406, 1.0596], ["Br", "2a", 0.4442, 0.2939, 0.5871]], "relaxed_in": "r²SCAN+rVV10", "starting_structure": "a calculated one from the Alexandria database"}, "values": {"r²SCAN_gap_without_the_coupling_eV": 1.57, "r²SCAN_gap_with_the_coupling_eV": 1.56, "valence_top_at": "zone-boundary point k = (0.5, 0, 0)", "conduction_bottom_at": "Γ", "valence_spin_splitting_meV": 0, "valence_spin_splitting_coefficient_α_eV_Å": 0.07, "conduction_spin_splitting_meV": 0, "conduction_spin_splitting_coefficient_α_eV_Å": 0.08}, "ground_state": {"method": "r²SCAN+rVV10", "program": "dft", "energy_above_hull_meV_per_atom": 58, "magnetic_order": "none"}, "notes_on_the_results": {"notes": ["Without the coupling, neither edge is a threefold level that lies clear of the other bands, so no split-off energy is given.", "Spins at the valence edge: the band's two branches lie within 1 meV of each other. Near the zone-boundary point k = (0.5, 0, 0) they part by 2αk, with a linear coefficient α of 0.07 eV Å along [1 0 1], under 0.05 along [0 1 0], and next to nothing at right angles to both. The spins point towards the point or away from it, in a radial pattern, one way where k lies roughly along [3 0 −1] and the other way where it lies across that. Their component along any one axis makes up at most 84% of their squared length, with each direction of k weighted by its splitting squared. Rashba's pattern makes up 13% of the spins' squared length, with the same weights.", "Spins at the conduction edge: the band's two branches lie within 1 meV of each other. Near Γ they part by 2αk, with a linear coefficient α of 0.08 eV Å along [0 0 1] and next to nothing across it. The spins keep mostly to one axis, roughly along [1 0 0]. Their component along it makes up 99% of their squared length, with each direction of k weighted by its splitting squared. Rashba's pattern makes up 50% of the spins' squared length, with the same weights.", "The remaining notes are on the crystal's structure and ground state.", "The crystal's relaxation moved far from the starting structure."]}, "run_times": {"this_property": ["r²SCAN single point (16 atoms, 36 k-points): 43 s on 4 vCPUs (Intel Xeon).", "r²SCAN single point (16 atoms, 120 k-points): 18 s on 16 vCPUs (Intel Xeon).", "r²SCAN single point with band energies (16 atoms, 36 k-points, bands at 47 k-points): 31 s on 16 vCPUs (Intel Xeon).", "r²SCAN single point with band energies (16 atoms, 36 k-points, bands at 10 k-points): 46 s on 4 vCPUs (Intel Xeon).", "r²SCAN+SOC single point with band energies (16 atoms, 36 k-points, with a search for the band edges over many further k-points): 2.3 min on 16 vCPUs (Intel Xeon).", "Together these used 56 vCPU-minutes."]}}